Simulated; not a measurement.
{"material": "amorphous In₃₇Zn₃₇Mg₂₆ oxide", "family": "amorphous oxide semiconductors", "design": {"base": "In", "second": "Mg", "second_percent": 26, "third": "Zn", "third_percent": 37, "fourth": null, "fourth_percent": 0}, "nominal_atomic_percent": {"In": 16.93, "Mg": 11.9, "O": 54.23, "Zn": 16.93}, "method": "The learned potential PET-MAD-S 1.6 cooled 6 melts of about 100 atoms (starting temperature 2900 to 3400 K) at 64 to 210 K/ps, with its pressure corrected to DFT's, to 45% of their starting temperature, and then to 300 K in a few ps. r²SCAN+rVV10 then relaxed each glass's atoms and volume at 0 K. Springs kept the hot anions from pairing. So fast a quench leaves more disorder than a real glass has, and the composition may really crystallise or unmix. VASP then calculated the cells in r²SCAN+rVV10 at one k-point, without spin. A cell counts as relaxed if no force is over 0.15 eV/Å. A learned potential proposes how the ions follow a strain or a field, and directions in which it slides are pinned. That can leave one cell's modulus a fifth too high. The moduli are Voigt's averages, an upper bound. Neighbours are counted within 1.32 times the cation's usual distance to its three nearest anions, and their means are over the cations. The mean bond length averages each kind of bond's median. The formation energy is from the elements' crystals and molecules, whose runs had their own cutoff and k-meshes, with no correction. The electrons' responses are plain r²SCAN's. ε∞ is from our DFT code, by perturbation theory on a 3×3×3 mesh, with the cells as VASP had relaxed them. The ions' part of κ is VASP's, with Born charges from a finite field at one k-point. The spectrum is VASP's, of independent electrons on a 3×3×3 mesh, with the empty bands raised by HSE06's shift. Tauc's line is fitted where α is 30,000 to 200,000 per cm, and no gap is given where it ends well below the cells' lowest transitions. The index is at 633 nm, from our DFT code's ε∞, with that spectrum's dispersion.", "check_against_measurements": {"summary": "Against measurements on dense films and bulk glasses of oxides and oxynitrides, this method's mean error, and its root-mean-square error in a change, were: density 1% low and 5% (45 cases); Young's modulus 18% low and 21% (29 cases); index 1% high and 3% (34 cases); dielectric constant κ 3% low and 37% (76 cases); Tauc gap 13% low and 23% (31 cases, and 1 with no value). Over amorphous materials of all sorts, they were 1% high and 2% for 50 bond lengths, and 1% high and 13% for 53 coordination numbers. No formation energy or thermal conductivity was compared. Those cases had ε∞ from VASP's finite field at one k-point, so the index and κ with our DFT code's ε∞ haven't been compared with measurements.", "properties": {"density": {"bar": "met", "least_change_taken_as_resolved": "12%"}, "Young's modulus": {"bar": "missed, with an error in a change of 21% (23% among films), against a bar of 11% and 64% for predicting no change", "least_change_taken_as_resolved": "26%"}, "refractive index": {"bar": "missed, with an error in a change of 4.1% among films, against a bar of 3.5% and 19% for predicting no change", "least_change_taken_as_resolved": "7%"}, "dielectric constant κ": {"bar": "missed, with an error in a change of 37% (45% among films), against a bar of 15% and 90% for predicting no change", "least_change_taken_as_resolved": "57%"}, "mean bond length": {"bar": "missed, with an error in a change of 2.7% among films, against a bar of 2% and 22% for predicting no change", "least_change_taken_as_resolved": "4%"}, "mean coordination number": {"bar": "missed, with an error in a change of 13% (15% among films), against a bar of 10% and 69% for predicting no change", "least_change_taken_as_resolved": "17%"}}}, "density_g_per_cm3": {"mean": 5.575, "standard_error": 0.048, "cells": 6}, "youngs_modulus_gpa": {"mean": 105.536, "standard_error": 5.003, "cells": 6}, "refractive_index": {"mean": 2.07, "standard_error": 0.004, "cells": 4}, "static_dielectric_constant": {"mean": 13.062, "standard_error": 0.099, "cells": 4}, "mean_coordination": {"mean": 4.754, "standard_error": 0.034, "cells": 6}, "mean_bond_length_angstrom": {"mean": 2.065, "standard_error": 0.004, "cells": 6}, "formation_energy_ev_per_atom": {"mean": -1.941, "standard_error": 0.008, "cells": 6}, "reuss_lower_bound_on_youngs_modulus_gpa": 95.93, "neighbours": {"In": {"O": {"number": 5.343, "median_distance_angstrom": 2.148}}, "Mg": {"O": {"number": 4.861, "median_distance_angstrom": 2.035}}, "O": {"In": {"number": 1.667, "median_distance_angstrom": 2.148}, "Mg": {"number": 1.07, "median_distance_angstrom": 2.035}, "Zn": {"number": 1.275, "median_distance_angstrom": 1.983}}, "Zn": {"O": {"number": 4.088, "median_distance_angstrom": 1.983}}}, "notes_on_the_results": {"remarks": ["1 of the 6 melts showed Bragg peaks at first, and ended amorphous only when cooled again, faster.", "HSE06's highest filled and lowest empty levels at Γ, which may be a defect's, lie 2.17, 2.60, 2.55, 2.41 eV apart in the cells. It puts the six levels on each side of the gap 1.16 eV further apart, on average, than r²SCAN does.", "No Tauc gap is given, since the fitted line ends below the cells' lowest transitions.", "The cells' own indices are 2.063, 2.068, 2.080, 2.070, and those cells' mean density is 5.596 g/cm³."]}, "run_times": ["r²SCAN response to a field in our DFT code, 4 runs (98 to 103 atoms): 26 to 28 s each on one H100."]}